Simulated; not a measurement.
{"material": "amorphous La₀.₈Zr₀.₂O₁.₆ on 4H-SiC", "family": "amorphous insulators on GaN and silicon carbide", "design": {"channel": "4H-SiC", "host": "La", "guest": "Zr", "share": 0.2, "nitrogen": 0}, "what": "one periodic stack of partly crystallised La₀.₈Zr₀.₂O₁.₆ and 4H-SiC(0001), with two interfaces", "formula": "La28Zr7C120H24O68Si120", "method": "Quenched from the melt with the learned potential PET-MAD, and partly relaxed in r²SCAN with the channel's inner planes held. The barriers use this stack's line-up, HSE06 edges for the channel, and dielectric-dependent PBE0 edges for the vibrating glass. The channel is two mirrored halves, whose backs are capped with hydrogen and face each other across a gap.", "check_against_measurements": {"summary": "Barriers for holes were compared with 18 photoemission values from three groups, mostly of simple oxides on GaN. A change of insulator within one group's values was 0.63 eV off, against 1.03 eV for predicting no change, but among the metal oxides alone it was hardly better than predicting no change. Barriers for electrons failed the same check (1.6 eV off, no better than no change), and oxynitrides, the interface's own dipole and the other properties are unchecked.", "properties": {"barrier for holes": {"bar": "missed, with an error in a change of 0.63 eV, where 0.5 was allowed and predicting no change gives 1.03", "least_change_taken_as_resolved": "0.65 eV"}}, "failed": {"barrier for electrons": "an error in a change of 1.63 eV, against a bar of 0.50 and 1.60 for predicting no change"}}, "known_limit": "Against 12 measured cases on GaN and SiC, ten of this method's conduction edges were within about 0.8 eV, as often high as low. MgO's was about 3 eV too low, and that of an oxide of Al and Ti 1.5 eV too high. So a change in the barrier for electrons between insulators was no better than predicting none.", "caveats": ["By our own rule, a cell is partly crystallised if its cations' strongest Bragg peak is over half a perfect crystal's. Glassy ones have 0.15 to 0.4 of it, and some lie between.", "The hybrid's gaps of these glasses can miss those of real films by about 2 eV either way. Silica's is 9.9 eV against a measured 8.9 (Afanas'ev and Stesmans, 2000), and MgO's barriers on GaN are 2.3 eV for holes and 0.1 for electrons, against a measured 1.2 and 2.8 (Supardan and colleagues, 2019)."], "caution": "Some of these results are doubtful; see the notes after them.", "quench_ps": 13.8, "partly_crystallised": true, "strongest_bragg_peak_of_the_cations": 0.556, "barriers_ev": {"electrons": 0.778, "holes": 1.56}, "r2scan_gap_at_one_k_point_ev": 1.628, "largest_force_left_ev_angstrom": 0.129, "structure_from_learned_potential": {"lattice_angstrom": [[9.228, 5.328, 0.0], [-9.228, 5.328, 0.0], [0.0, 0.0, 45.806]], "sites_fractional": [["Si", 0.0013, 0.5034, 0.6003], ["Si", 0.1698, 0.8405, 0.5992], ["Si", 0.9989, 0.002, 0.5979], ["Si", 0.1695, 0.3346, 0.5996], ["Si", 0.336, 0.6743, 0.5981], ["Si", 0.3356, 0.1689, 0.5998], ["Si", 0.5029, 0.5073, 0.5998], ["Si", 0.6678, 0.8434, 0.5979], ["Si", 0.5018, 0.0036, 0.5976], ["Si", 0.6683, 0.3397, 0.5993], ["Si", 0.8355, 0.6727, 0.5989], ["Si", 0.8368, 0.1691, 0.5938], ["C", 0.1659, 0.6702, 0.5854], ["C", 0.3357, 0.0045, 0.5845], ["C", 0.1691, 0.169, 0.5852], ["C", 0.3345, 0.5035, 0.5854], ["C", 0.5009, 0.8383, 0.5836], ["C", 0.5008, 0.3376, 0.5857], ["C", 0.6682, 0.6731, 0.5851], ["C", 0.8352, 0.0029, 0.5827], ["C", 0.6683, 0.1721, 0.5844], ["C", 0.8353, 0.5038, 0.5854], ["C", 0.0022, 0.8368, 0.5845], ["C", 0.0051, 0.3393, 0.5849], ["Si", 0.1659, 0.6671, 0.5439], ["Si", 0.3333, 0.0006, 0.5435], ["Si", 0.1675, 0.1672, 0.5438], ["Si", 0.3335, 0.5003, 0.5439], ["Si", 0.4998, 0.8339, 0.543], ["Si", 0.5, 0.3341, 0.544], ["Si", 0.6667, 0.6676, 0.5438], ["Si", 0.8336, 0.0001, 0.5424], ["Si", 0.667, 0.1676, 0.543], ["Si", 0.8338, 0.5007, 0.5439], ["Si", 0.0004, 0.8336, 0.5435], ["Si", 0.0011, 0.3345, 0.5434], ["C", 0.1667, 0.5, 0.5297], ["C", 0.3333, 0.8333, 0.5297], ["C", 0.1667, 1.0, 0.5297], ["C", 0.3333, 0.3333, 0.5297], ["C", 0.5, 0.6667, 0.5297], ["C", 0.5, 0.1667, 0.5297], ["C", 0.6667, 0.5, 0.5297], ["C", 0.8333, 0.8333, 0.5297], ["C", 0.6667, 1.0, 0.5297], ["C", 0.8333, 0.3333, 0.5297], ["C", 0.0, 0.6667, 0.5297], ["C", 0.0, 0.1667, 0.5297], ["Si", 0.1667, 0.5, 0.4883], ["Si", 0.3333, 0.8333, 0.4883], ["Si", 0.1667, 1.0, 0.4883], ["Si", 0.3333, 0.3333, 0.4883], ["Si", 0.5, 0.6667, 0.4883], ["Si", 0.5, 0.1667, 0.4883], ["Si", 0.6667, 0.5, 0.4883], ["Si", 0.8333, 0.8333, 0.4883], ["Si", 0.6667, 1.0, 0.4883], ["Si", 0.8333, 0.3333, 0.4883], ["Si", 0.0, 0.6667, 0.4883], ["Si", 0.0, 0.1667, 0.4883], ["C", 0.1667, 0.6667, 0.4746], ["C", 0.3333, 0.0, 0.4746], ["C", 0.1667, 0.1667, 0.4746], ["C", 0.3333, 0.5, 0.4746], ["C", 0.5, 0.8333, 0.4746], ["C", 0.5, 0.3333, 0.4746], ["C", 0.6667, 0.6667, 0.4746], ["C", 0.8333, 0.0, 0.4746], ["C", 0.6667, 0.1667, 0.4746], ["C", 0.8333, 0.5, 0.4746], ["C", 0.0, 0.8333, 0.4746], ["C", 0.0, 0.3333, 0.4746], ["Si", 0.1667, 0.6667, 0.4333], ["Si", 0.3333, 0.0, 0.4333], ["Si", 0.1667, 0.1667, 0.4333], ["Si", 0.3333, 0.5, 0.4333], ["Si", 0.5, 0.8333, 0.4333], ["Si", 0.5, 0.3333, 0.4333], ["Si", 0.6667, 0.6667, 0.4333], ["Si", 0.8333, 0.0, 0.4333], ["Si", 0.6667, 0.1667, 0.4333], ["Si", 0.8333, 0.5, 0.4333], ["Si", 0.0, 0.8333, 0.4333], ["Si", 0.0, 0.3333, 0.4333], ["C", 1.0, 0.5, 0.4197], ["C", 0.1667, 0.8333, 0.4197], ["C", 0.0, 0.0, 0.4197], ["C", 0.1667, 0.3333, 0.4197], ["C", 0.3333, 0.6667, 0.4197], ["C", 0.3333, 0.1667, 0.4197], ["C", 0.5, 0.5, 0.4197], ["C", 0.6667, 0.8333, 0.4197], ["C", 0.5, 1.0, 0.4197], ["C", 0.6667, 0.3333, 0.4197], ["C", 0.8333, 0.6667, 0.4197], ["C", 0.8333, 0.1667, 0.4197], ["Si", 1.0, 0.5, 0.3784], ["Si", 0.1667, 0.8333, 0.3784], ["Si", 0.0, 0.0, 0.3784], ["Si", 0.1667, 0.3333, 0.3784], ["Si", 0.3333, 0.6667, 0.3784], ["Si", 0.3333, 0.1667, 0.3784], ["Si", 0.5, 0.5, 0.3784], ["Si", 0.6667, 0.8333, 0.3784], ["Si", 0.5, 1.0, 0.3784], ["Si", 0.6667, 0.3333, 0.3784], ["Si", 0.8333, 0.6667, 0.3784], ["Si", 0.8333, 0.1667, 0.3784], ["C", 0.1667, 0.6667, 0.3646], ["C", 0.3333, 0.0, 0.3646], ["C", 0.1667, 0.1667, 0.3646], ["C", 0.3333, 0.5, 0.3646], ["C", 0.5, 0.8333, 0.3646], ["C", 0.5, 0.3333, 0.3646], ["C", 0.6667, 0.6667, 0.3646], ["C", 0.8333, 0.0, 0.3646], ["C", 0.6667, 0.1667, 0.3646], ["C", 0.8333, 0.5, 0.3646], ["C", 0.0, 0.8333, 0.3646], ["C", 0.0, 0.3333, 0.3646], ["H", 0.1667, 0.6667, 0.3413], ["H", 0.3333, 0.0, 0.3413], ["H", 0.1667, 0.1667, 0.3413], ["H", 0.3333, 0.5, 0.3413], ["H", 0.5, 0.8333, 0.3413], ["H", 0.5, 0.3333, 0.3413], ["H", 0.6667, 0.6667, 0.3413], ["H", 0.8333, 0.0, 0.3413], ["H", 0.6667, 0.1667, 0.3413], ["H", 0.8333, 0.5, 0.3413], ["H", 0.0, 0.8333, 0.3413], ["H", 0.0, 0.3333, 0.3413], ["Si", 0.9983, 0.501, 0.9975], ["Si", 0.1737, 0.8363, 0.9993], ["Si", 0.0049, 0.996, 0.9997], ["Si", 0.1642, 0.3286, 0.0009], ["Si", 0.3294, 0.6589, 0.9987], ["Si", 0.3332, 0.1673, 0.0047], ["Si", 0.4962, 0.4978, 0.9994], ["Si", 0.6667, 0.8336, 0.9971], ["Si", 0.5023, 0.003, 0.9991], ["Si", 0.663, 0.3323, 0.9992], ["Si", 0.8363, 0.6668, 0.0001], ["Si", 0.8341, 0.1679, 0.999], ["C", 0.1667, 0.6657, 0.0127], ["C", 0.3366, 0.0007, 0.0147], ["C", 0.165, 0.1642, 0.0151], ["C", 0.3312, 0.4966, 0.0141], ["C", 0.4984, 0.8316, 0.0119], ["C", 0.5009, 0.3356, 0.0145], ["C", 0.666, 0.6665, 0.0125], ["C", 0.835, 0.9991, 0.0121], ["C", 0.6676, 0.1675, 0.0134], ["C", 0.8315, 0.4977, 0.0132], ["C", 0.004, 0.8315, 0.014], ["C", 0.9996, 0.3345, 0.0131], ["Si", 0.1663, 0.6662, 0.0542], ["Si", 0.3339, 1.0, 0.0555], ["Si", 0.1662, 0.1662, 0.0558], ["Si", 0.333, 0.4998, 0.055], ["Si", 0.4998, 0.833, 0.054], ["Si", 0.5004, 0.334, 0.0554], ["Si", 0.6665, 0.667, 0.0542], ["Si", 0.8333, 0.9995, 0.0541], ["Si", 0.667, 0.1669, 0.0546], ["Si", 0.8331, 0.4994, 0.0545], ["Si", 0.0007, 0.8328, 0.0549], ["Si", 0.9997, 0.3339, 0.0545], ["C", 0.1667, 0.5, 0.0686], ["C", 0.3333, 0.8333, 0.0686], ["C", 0.1667, 1.0, 0.0686], ["C", 0.3333, 0.3333, 0.0686], ["C", 0.5, 0.6667, 0.0686], ["C", 0.5, 0.1667, 0.0686], ["C", 0.6667, 0.5, 0.0686], ["C", 0.8333, 0.8333, 0.0686], ["C", 0.6667, 1.0, 0.0686], ["C", 0.8333, 0.3333, 0.0686], ["C", 0.0, 0.6667, 0.0686], ["C", 0.0, 0.1667, 0.0686], ["Si", 0.1667, 0.5, 0.1099], ["Si", 0.3333, 0.8333, 0.1099], ["Si", 0.1667, 1.0, 0.1099], ["Si", 0.3333, 0.3333, 0.1099], ["Si", 0.5, 0.6667, 0.1099], ["Si", 0.5, 0.1667, 0.1099], ["Si", 0.6667, 0.5, 0.1099], ["Si", 0.8333, 0.8333, 0.1099], ["Si", 0.6667, 1.0, 0.1099], ["Si", 0.8333, 0.3333, 0.1099], ["Si", 0.0, 0.6667, 0.1099], ["Si", 0.0, 0.1667, 0.1099], ["C", 0.1667, 0.6667, 0.1237], ["C", 0.3333, 0.0, 0.1237], ["C", 0.1667, 0.1667, 0.1237], ["C", 0.3333, 0.5, 0.1237], ["C", 0.5, 0.8333, 0.1237], ["C", 0.5, 0.3333, 0.1237], ["C", 0.6667, 0.6667, 0.1237], ["C", 0.8333, 0.0, 0.1237], ["C", 0.6667, 0.1667, 0.1237], ["C", 0.8333, 0.5, 0.1237], ["C", 0.0, 0.8333, 0.1237], ["C", 0.0, 0.3333, 0.1237], ["Si", 0.1667, 0.6667, 0.1649], ["Si", 0.3333, 0.0, 0.1649], ["Si", 0.1667, 0.1667, 0.1649], ["Si", 0.3333, 0.5, 0.1649], ["Si", 0.5, 0.8333, 0.1649], ["Si", 0.5, 0.3333, 0.1649], ["Si", 0.6667, 0.6667, 0.1649], ["Si", 0.8333, 0.0, 0.1649], ["Si", 0.6667, 0.1667, 0.1649], ["Si", 0.8333, 0.5, 0.1649], ["Si", 0.0, 0.8333, 0.1649], ["Si", 0.0, 0.3333, 0.1649], ["C", 1.0, 0.5, 0.1785], ["C", 0.1667, 0.8333, 0.1785], ["C", 0.0, 0.0, 0.1785], ["C", 0.1667, 0.3333, 0.1785], ["C", 0.3333, 0.6667, 0.1785], ["C", 0.3333, 0.1667, 0.1785], ["C", 0.5, 0.5, 0.1785], ["C", 0.6667, 0.8333, 0.1785], ["C", 0.5, 1.0, 0.1785], ["C", 0.6667, 0.3333, 0.1785], ["C", 0.8333, 0.6667, 0.1785], ["C", 0.8333, 0.1667, 0.1785], ["Si", 1.0, 0.5, 0.2199], ["Si", 0.1667, 0.8333, 0.2199], ["Si", 0.0, 0.0, 0.2199], ["Si", 0.1667, 0.3333, 0.2199], ["Si", 0.3333, 0.6667, 0.2199], ["Si", 0.3333, 0.1667, 0.2199], ["Si", 0.5, 0.5, 0.2199], ["Si", 0.6667, 0.8333, 0.2199], ["Si", 0.5, 1.0, 0.2199], ["Si", 0.6667, 0.3333, 0.2199], ["Si", 0.8333, 0.6667, 0.2199], ["Si", 0.8333, 0.1667, 0.2199], ["C", 0.1667, 0.6667, 0.2336], ["C", 0.3333, 0.0, 0.2336], ["C", 0.1667, 0.1667, 0.2336], ["C", 0.3333, 0.5, 0.2336], ["C", 0.5, 0.8333, 0.2336], ["C", 0.5, 0.3333, 0.2336], ["C", 0.6667, 0.6667, 0.2336], ["C", 0.8333, 0.0, 0.2336], ["C", 0.6667, 0.1667, 0.2336], ["C", 0.8333, 0.5, 0.2336], ["C", 0.0, 0.8333, 0.2336], ["C", 0.0, 0.3333, 0.2336], ["H", 0.1667, 0.6667, 0.257], ["H", 0.3333, 0.0, 0.257], ["H", 0.1667, 0.1667, 0.257], ["H", 0.3333, 0.5, 0.257], ["H", 0.5, 0.8333, 0.257], ["H", 0.5, 0.3333, 0.257], ["H", 0.6667, 0.6667, 0.257], ["H", 0.8333, 0.0, 0.257], ["H", 0.6667, 0.1667, 0.257], ["H", 0.8333, 0.5, 0.257], ["H", 0.0, 0.8333, 0.257], ["H", 0.0, 0.3333, 0.257], ["O", 0.9829, 0.7173, 0.8496], ["O", 0.0283, 0.997, 0.9648], ["La", 0.8076, 0.3419, 0.9293], ["O", 0.7971, 0.3273, 0.8502], ["La", 0.8001, 0.268, 0.7989], ["O", 0.2703, 0.8008, 0.8009], ["O", 0.8338, 0.0612, 0.7655], ["O", 0.26, 0.8363, 0.6883], ["O", 0.5097, 0.515, 0.6354], ["O", 0.6403, 0.3235, 0.9638], ["O", 0.1985, 0.9928, 0.8274], ["O", 0.4986, 0.3708, 0.7344], ["O", 0.3154, 0.139, 0.6931], ["O", 0.9481, 0.2218, 0.6893], ["O", 0.433, 0.7895, 0.7448], ["La", 0.0937, 0.1199, 0.6723], ["La", 0.8988, 0.9051, 0.7386], ["O", 0.1613, 0.3101, 0.9655], ["O", 0.5653, 0.1865, 0.8998], ["La", 0.676, 0.886, 0.8021], ["O", 0.7002, 0.7304, 0.8502], ["La", 0.4336, 0.8256, 0.9295], ["La", 0.6216, 0.04, 0.7344], ["O", 0.2277, 0.9901, 0.8982], ["O", 0.0711, 0.3471, 0.803], ["Zr", 0.2936, 0.4456, 0.9336], ["O", 0.2156, 0.7196, 0.9043], ["O", 0.3409, 0.6878, 0.6331], ["O", 0.1283, 0.1701, 0.7355], ["La", 0.0261, 0.3329, 0.8609], ["Zr", 0.492, 0.6477, 0.734], ["Zr", 0.3221, 0.1725, 0.7389], ["La", 0.2323, 0.5292, 0.6671], ["La", 0.6807, 0.6548, 0.9311], ["La", 0.0057, 0.7433, 0.7969], ["O", 0.1075, 0.1736, 0.8513], ["O", 0.4561, 0.6255, 0.9119], ["O", 0.7992, 0.2969, 0.746], ["O", 0.2029, 0.8568, 0.9642], ["O", 0.6628, 0.833, 0.9613], ["O", 0.7469, 0.5434, 0.6902], ["O", 0.0902, 0.5481, 0.7051], ["Zr", 0.3726, 0.0258, 0.7963], ["O", 0.672, 0.844, 0.7135], ["O", 0.1146, 0.3636, 0.9086], ["La", 0.0394, 0.3491, 0.7362], ["O", 0.1593, 0.9649, 0.7675], ["O", 0.8862, 0.8681, 0.9085], ["O", 0.6736, 0.8728, 0.6325], ["La", 0.9342, 0.912, 0.8594], ["O", 0.0814, 0.5668, 0.7701], ["La", 0.7597, 0.4911, 0.7395], ["La", 0.3368, 0.1892, 0.8647], ["O", 0.9886, 0.5036, 0.9623], ["O", 0.3622, 0.2199, 0.7867], ["O", 0.8347, 0.1742, 0.9634], ["Zr", 0.2344, 0.5701, 0.797], ["O", 0.3385, 0.1629, 0.636], ["O", 0.1805, 0.8565, 0.6349], ["O", 0.4549, 0.6509, 0.8086], ["O", 0.8086, 0.5453, 0.906], ["O", 0.4747, 0.0897, 0.839], ["La", 0.4584, 0.6294, 0.8604], ["O", 0.6565, 0.671, 0.7598], ["O", 0.4893, 0.4259, 0.8449], ["O", 0.8172, 0.1574, 0.8959], ["O", 0.4817, 0.4863, 0.9639], ["O", 0.2144, 0.5748, 0.8427], ["O", 0.3209, 0.6337, 0.9632], ["La", 0.2496, 0.8205, 0.8591], ["O", 0.6698, 0.3358, 0.6351], ["O", 0.1656, 0.3285, 0.6354], ["O", 0.3521, 0.313, 0.9133], ["La", 0.998, 0.6852, 0.6705], ["O", 0.8394, 0.6783, 0.6341], ["La", 0.5219, 0.373, 0.6731], ["La", 0.5173, 0.4692, 0.7932], ["O", 0.9509, 0.8798, 0.6895], ["O", 0.9054, 0.8959, 0.8036], ["La", 0.0414, 0.7599, 0.9267], ["La", 0.7492, 0.5155, 0.8564], ["Zr", 0.644, 0.1015, 0.8675], ["O", 0.9823, 0.9999, 0.6327], ["O", 0.5, 0.0153, 0.9637], ["La", 0.1002, 0.1306, 0.7977], ["O", 0.8462, 0.6733, 0.9649], ["O", 0.9511, 0.716, 0.7434], ["O", 0.7789, 0.0746, 0.8353], ["O", 0.446, 0.5597, 0.6933], ["La", 0.2065, 0.7777, 0.7376], ["La", 0.7716, 0.2062, 0.6572], ["La", 0.9573, 0.1034, 0.931], ["O", 0.3146, 0.4956, 0.7609], ["La", 0.7013, 0.7489, 0.6681], ["O", 0.7555, 0.4867, 0.7974], ["La", 0.3899, 0.1445, 0.9383], ["Zr", 0.3685, 0.0087, 0.6642], ["O", 0.5691, 0.1282, 0.6865], ["O", 0.5047, 0.8828, 0.8746], ["O", 0.5108, 0.0162, 0.6331], ["O", 0.0005, 0.4945, 0.6363], ["O", 0.5818, 0.0555, 0.7876], ["O", 0.4049, 0.0403, 0.7468]]}, "structure_after_r2scan": {"lattice_angstrom": [[9.228, 5.328, 0.0], [-9.228, 5.328, 0.0], [0.0, 0.0, 45.806]], "sites_fractional": [["Si", 0.0019, 0.5057, 0.6002], ["Si", 0.1663, 0.8369, 0.5989], ["Si", 0.9996, 0.0015, 0.5976], ["Si", 0.169, 0.332, 0.6002], ["Si", 0.3363, 0.6717, 0.5984], ["Si", 0.3343, 0.1662, 0.6], ["Si", 0.5019, 0.504, 0.6], ["Si", 0.6665, 0.8447, 0.5981], ["Si", 0.4947, 0.9968, 0.5969], ["Si", 0.6686, 0.3372, 0.6004], ["Si", 0.8333, 0.6712, 0.5989], ["Si", 0.8368, 0.1691, 0.588], ["C", 0.167, 0.6694, 0.5852], ["C", 0.3325, 0.0019, 0.5842], ["C", 0.1689, 0.168, 0.5852], ["C", 0.3333, 0.5007, 0.5857], ["C", 0.4998, 0.8359, 0.5833], ["C", 0.5013, 0.3352, 0.5861], ["C", 0.6667, 0.6732, 0.5856], ["C", 0.8349, 0.0022, 0.5824], ["C", 0.6668, 0.168, 0.585], ["C", 0.8339, 0.5022, 0.5857], ["C", 0.0001, 0.8352, 0.5844], ["C", 0.0038, 0.3382, 0.5854], ["Si", 0.1663, 0.6675, 0.544], ["Si", 0.3322, 0.9997, 0.5434], ["Si", 0.1683, 0.1672, 0.5439], ["Si", 0.3336, 0.4996, 0.5442], ["Si", 0.4992, 0.8328, 0.5429], ["Si", 0.5002, 0.334, 0.5443], ["Si", 0.666, 0.6676, 0.5441], ["Si", 0.8334, 0.999, 0.5417], ["Si", 0.6657, 0.1668, 0.5425], ["Si", 0.8333, 0.5009, 0.5441], ["Si", 0.0005, 0.8334, 0.5436], ["Si", 0.0021, 0.3354, 0.5427], ["C", 0.1667, 0.5, 0.5297], ["C", 0.3333, 0.8333, 0.5297], ["C", 0.1667, 1.0, 0.5297], ["C", 0.3333, 0.3333, 0.5297], ["C", 0.5, 0.6667, 0.5297], ["C", 0.5, 0.1667, 0.5297], ["C", 0.6667, 0.5, 0.5297], ["C", 0.8333, 0.8333, 0.5297], ["C", 0.6667, 1.0, 0.5297], ["C", 0.8333, 0.3333, 0.5297], ["C", 0.0, 0.6667, 0.5297], ["C", 0.0, 0.1667, 0.5297], ["Si", 0.1667, 0.5, 0.4883], ["Si", 0.3333, 0.8333, 0.4883], ["Si", 0.1667, 1.0, 0.4883], ["Si", 0.3333, 0.3333, 0.4883], ["Si", 0.5, 0.6667, 0.4883], ["Si", 0.5, 0.1667, 0.4883], ["Si", 0.6667, 0.5, 0.4883], ["Si", 0.8333, 0.8333, 0.4883], ["Si", 0.6667, 1.0, 0.4883], ["Si", 0.8333, 0.3333, 0.4883], ["Si", 0.0, 0.6667, 0.4883], ["Si", 0.0, 0.1667, 0.4883], ["C", 0.1667, 0.6667, 0.4746], ["C", 0.3333, 0.0, 0.4746], ["C", 0.1667, 0.1667, 0.4746], ["C", 0.3333, 0.5, 0.4746], ["C", 0.5, 0.8333, 0.4746], ["C", 0.5, 0.3333, 0.4746], ["C", 0.6667, 0.6667, 0.4746], ["C", 0.8333, 0.0, 0.4746], ["C", 0.6667, 0.1667, 0.4746], ["C", 0.8333, 0.5, 0.4746], ["C", 0.0, 0.8333, 0.4746], ["C", 0.0, 0.3333, 0.4746], ["Si", 0.1667, 0.6667, 0.4333], ["Si", 0.3333, 0.0, 0.4333], ["Si", 0.1667, 0.1667, 0.4333], ["Si", 0.3333, 0.5, 0.4333], ["Si", 0.5, 0.8333, 0.4333], ["Si", 0.5, 0.3333, 0.4333], ["Si", 0.6667, 0.6667, 0.4333], ["Si", 0.8333, 0.0, 0.4333], ["Si", 0.6667, 0.1667, 0.4333], ["Si", 0.8333, 0.5, 0.4333], ["Si", 0.0, 0.8333, 0.4333], ["Si", 0.0, 0.3333, 0.4333], ["C", 1.0, 0.5, 0.4197], ["C", 0.1667, 0.8333, 0.4197], ["C", 0.0, 0.0, 0.4197], ["C", 0.1667, 0.3333, 0.4197], ["C", 0.3333, 0.6667, 0.4197], ["C", 0.3333, 0.1667, 0.4197], ["C", 0.5, 0.5, 0.4197], ["C", 0.6667, 0.8333, 0.4197], ["C", 0.5, 1.0, 0.4197], ["C", 0.6667, 0.3333, 0.4197], ["C", 0.8333, 0.6667, 0.4197], ["C", 0.8333, 0.1667, 0.4197], ["Si", 1.0, 0.5, 0.3784], ["Si", 0.1667, 0.8333, 0.3784], ["Si", 0.0, 0.0, 0.3784], ["Si", 0.1667, 0.3333, 0.3784], ["Si", 0.3333, 0.6667, 0.3784], ["Si", 0.3333, 0.1667, 0.3784], ["Si", 0.5, 0.5, 0.3784], ["Si", 0.6667, 0.8333, 0.3784], ["Si", 0.5, 1.0, 0.3784], ["Si", 0.6667, 0.3333, 0.3784], ["Si", 0.8333, 0.6667, 0.3784], ["Si", 0.8333, 0.1667, 0.3784], ["C", 0.1667, 0.6667, 0.3646], ["C", 0.3333, 0.0, 0.3646], ["C", 0.1667, 0.1667, 0.3646], ["C", 0.3333, 0.5, 0.3646], ["C", 0.5, 0.8333, 0.3646], ["C", 0.5, 0.3333, 0.3646], ["C", 0.6667, 0.6667, 0.3646], ["C", 0.8333, 0.0, 0.3646], ["C", 0.6667, 0.1667, 0.3646], ["C", 0.8333, 0.5, 0.3646], ["C", 0.0, 0.8333, 0.3646], ["C", 0.0, 0.3333, 0.3646], ["H", 0.1667, 0.6667, 0.3413], ["H", 0.3333, 0.0, 0.3413], ["H", 0.1667, 0.1667, 0.3413], ["H", 0.3333, 0.5, 0.3413], ["H", 0.5, 0.8333, 0.3413], ["H", 0.5, 0.3333, 0.3413], ["H", 0.6667, 0.6667, 0.3413], ["H", 0.8333, 0.0, 0.3413], ["H", 0.6667, 0.1667, 0.3413], ["H", 0.8333, 0.5, 0.3413], ["H", 0.0, 0.8333, 0.3413], ["H", 0.0, 0.3333, 0.3413], ["Si", 0.9971, 0.499, 0.9979], ["Si", 0.1706, 0.8322, 0.9996], ["Si", 0.0039, 0.9931, 0.0], ["Si", 0.1637, 0.3286, 0.0013], ["Si", 0.3278, 0.6565, 0.999], ["Si", 0.3313, 0.1652, 0.0102], ["Si", 0.4948, 0.4962, 0.9989], ["Si", 0.6654, 0.8311, 0.9969], ["Si", 0.5034, 0.0005, 0.9989], ["Si", 0.6641, 0.3291, 0.9992], ["Si", 0.8336, 0.6642, 0.9999], ["Si", 0.8344, 0.1655, 0.9992], ["C", 0.1657, 0.6637, 0.013], ["C", 0.3357, 0.9996, 0.0142], ["C", 0.1638, 0.163, 0.0156], ["C", 0.3311, 0.4949, 0.0142], ["C", 0.4974, 0.8296, 0.0118], ["C", 0.4997, 0.3327, 0.014], ["C", 0.6641, 0.664, 0.0123], ["C", 0.8345, 0.9969, 0.0121], ["C", 0.6675, 0.1649, 0.0135], ["C", 0.8301, 0.496, 0.0132], ["C", 0.0021, 0.8287, 0.0141], ["C", 0.9991, 0.3329, 0.0133], ["Si", 0.1656, 0.6654, 0.0543], ["Si", 0.3338, 0.999, 0.056], ["Si", 0.1652, 0.1661, 0.0565], ["Si", 0.3331, 0.5, 0.0549], ["Si", 0.5, 0.8326, 0.0538], ["Si", 0.5011, 0.3345, 0.0559], ["Si", 0.6659, 0.6667, 0.0539], ["Si", 0.8328, 0.9986, 0.0539], ["Si", 0.6676, 0.1664, 0.0545], ["Si", 0.8331, 0.4989, 0.0543], ["Si", 0.9998, 0.8317, 0.0548], ["Si", 0.9996, 0.3341, 0.0544], ["C", 0.1667, 0.5, 0.0686], ["C", 0.3333, 0.8333, 0.0686], ["C", 0.1667, 1.0, 0.0686], ["C", 0.3333, 0.3333, 0.0686], ["C", 0.5, 0.6667, 0.0686], ["C", 0.5, 0.1667, 0.0686], ["C", 0.6667, 0.5, 0.0686], ["C", 0.8333, 0.8333, 0.0686], ["C", 0.6667, 1.0, 0.0686], ["C", 0.8333, 0.3333, 0.0686], ["C", 0.0, 0.6667, 0.0686], ["C", 0.0, 0.1667, 0.0686], ["Si", 0.1667, 0.5, 0.1099], ["Si", 0.3333, 0.8333, 0.1099], ["Si", 0.1667, 1.0, 0.1099], ["Si", 0.3333, 0.3333, 0.1099], ["Si", 0.5, 0.6667, 0.1099], ["Si", 0.5, 0.1667, 0.1099], ["Si", 0.6667, 0.5, 0.1099], ["Si", 0.8333, 0.8333, 0.1099], ["Si", 0.6667, 1.0, 0.1099], ["Si", 0.8333, 0.3333, 0.1099], ["Si", 0.0, 0.6667, 0.1099], ["Si", 0.0, 0.1667, 0.1099], ["C", 0.1667, 0.6667, 0.1237], ["C", 0.3333, 0.0, 0.1237], ["C", 0.1667, 0.1667, 0.1237], ["C", 0.3333, 0.5, 0.1237], ["C", 0.5, 0.8333, 0.1237], ["C", 0.5, 0.3333, 0.1237], ["C", 0.6667, 0.6667, 0.1237], ["C", 0.8333, 0.0, 0.1237], ["C", 0.6667, 0.1667, 0.1237], ["C", 0.8333, 0.5, 0.1237], ["C", 0.0, 0.8333, 0.1237], ["C", 0.0, 0.3333, 0.1237], ["Si", 0.1667, 0.6667, 0.1649], ["Si", 0.3333, 0.0, 0.1649], ["Si", 0.1667, 0.1667, 0.1649], ["Si", 0.3333, 0.5, 0.1649], ["Si", 0.5, 0.8333, 0.1649], ["Si", 0.5, 0.3333, 0.1649], ["Si", 0.6667, 0.6667, 0.1649], ["Si", 0.8333, 0.0, 0.1649], ["Si", 0.6667, 0.1667, 0.1649], ["Si", 0.8333, 0.5, 0.1649], ["Si", 0.0, 0.8333, 0.1649], ["Si", 0.0, 0.3333, 0.1649], ["C", 1.0, 0.5, 0.1785], ["C", 0.1667, 0.8333, 0.1785], ["C", 0.0, 0.0, 0.1785], ["C", 0.1667, 0.3333, 0.1785], ["C", 0.3333, 0.6667, 0.1785], ["C", 0.3333, 0.1667, 0.1785], ["C", 0.5, 0.5, 0.1785], ["C", 0.6667, 0.8333, 0.1785], ["C", 0.5, 1.0, 0.1785], ["C", 0.6667, 0.3333, 0.1785], ["C", 0.8333, 0.6667, 0.1785], ["C", 0.8333, 0.1667, 0.1785], ["Si", 1.0, 0.5, 0.2199], ["Si", 0.1667, 0.8333, 0.2199], ["Si", 0.0, 0.0, 0.2199], ["Si", 0.1667, 0.3333, 0.2199], ["Si", 0.3333, 0.6667, 0.2199], ["Si", 0.3333, 0.1667, 0.2199], ["Si", 0.5, 0.5, 0.2199], ["Si", 0.6667, 0.8333, 0.2199], ["Si", 0.5, 1.0, 0.2199], ["Si", 0.6667, 0.3333, 0.2199], ["Si", 0.8333, 0.6667, 0.2199], ["Si", 0.8333, 0.1667, 0.2199], ["C", 0.1667, 0.6667, 0.2336], ["C", 0.3333, 0.0, 0.2336], ["C", 0.1667, 0.1667, 0.2336], ["C", 0.3333, 0.5, 0.2336], ["C", 0.5, 0.8333, 0.2336], ["C", 0.5, 0.3333, 0.2336], ["C", 0.6667, 0.6667, 0.2336], ["C", 0.8333, 0.0, 0.2336], ["C", 0.6667, 0.1667, 0.2336], ["C", 0.8333, 0.5, 0.2336], ["C", 0.0, 0.8333, 0.2336], ["C", 0.0, 0.3333, 0.2336], ["H", 0.1667, 0.6667, 0.257], ["H", 0.3333, 0.0, 0.257], ["H", 0.1667, 0.1667, 0.257], ["H", 0.3333, 0.5, 0.257], ["H", 0.5, 0.8333, 0.257], ["H", 0.5, 0.3333, 0.257], ["H", 0.6667, 0.6667, 0.257], ["H", 0.8333, 0.0, 0.257], ["H", 0.6667, 0.1667, 0.257], ["H", 0.8333, 0.5, 0.257], ["H", 0.0, 0.8333, 0.257], ["H", 0.0, 0.3333, 0.257], ["O", 0.9679, 0.6942, 0.8492], ["O", 0.0364, 0.9993, 0.9656], ["La", 0.8105, 0.3342, 0.9296], ["O", 0.7909, 0.3067, 0.8505], ["La", 0.7854, 0.2488, 0.7992], ["O", 0.2565, 0.7768, 0.8002], ["O", 0.8254, 0.0374, 0.7649], ["O", 0.245, 0.7996, 0.687], ["O", 0.5092, 0.5073, 0.6356], ["O", 0.6402, 0.3166, 0.9639], ["O", 0.1869, 0.9679, 0.8267], ["O", 0.4806, 0.3383, 0.7317], ["O", 0.2945, 0.1027, 0.6927], ["O", 0.9064, 0.174, 0.6898], ["O", 0.4171, 0.7587, 0.7464], ["La", 0.0794, 0.1055, 0.6729], ["La", 0.8831, 0.8775, 0.7368], ["O", 0.1603, 0.3048, 0.9662], ["O", 0.5614, 0.1807, 0.8991], ["La", 0.6562, 0.8655, 0.8004], ["O", 0.6851, 0.6917, 0.8634], ["La", 0.4216, 0.8155, 0.9294], ["La", 0.6043, 0.0139, 0.734], ["O", 0.2381, 0.9787, 0.8994], ["O", 0.0564, 0.3219, 0.8029], ["Zr", 0.2874, 0.4366, 0.9338], ["O", 0.2025, 0.6973, 0.9045], ["O", 0.3498, 0.6871, 0.6333], ["O", 0.1143, 0.1486, 0.7321], ["La", 0.0164, 0.3114, 0.8607], ["Zr", 0.4768, 0.6194, 0.7338], ["Zr", 0.3022, 0.1433, 0.7386], ["La", 0.2222, 0.5282, 0.6669], ["La", 0.6789, 0.6556, 0.9294], ["La", 0.987, 0.7182, 0.797], ["O", 0.0934, 0.1479, 0.8512], ["O", 0.4472, 0.6161, 0.9128], ["O", 0.7783, 0.2688, 0.7462], ["O", 0.203, 0.852, 0.9647], ["O", 0.6611, 0.8293, 0.9611], ["O", 0.726, 0.5284, 0.6896], ["O", 0.068, 0.515, 0.7054], ["Zr", 0.3592, 0.0014, 0.7965], ["O", 0.6496, 0.8143, 0.7129], ["O", 0.1058, 0.3521, 0.9091], ["La", 0.0145, 0.3162, 0.7358], ["O", 0.13, 0.9398, 0.7661], ["O", 0.8968, 0.8667, 0.9105], ["O", 0.6777, 0.8867, 0.6327], ["La", 0.9162, 0.8877, 0.8604], ["O", 0.0665, 0.54, 0.7702], ["La", 0.7424, 0.4658, 0.7389], ["La", 0.3246, 0.1655, 0.8642], ["O", 0.9868, 0.5012, 0.9626], ["O", 0.3455, 0.1924, 0.7856], ["O", 0.8361, 0.171, 0.9636], ["Zr", 0.2225, 0.5463, 0.7966], ["O", 0.3339, 0.1549, 0.6361], ["O", 0.1698, 0.8479, 0.6346], ["O", 0.4479, 0.6306, 0.81], ["O", 0.8051, 0.5332, 0.9074], ["O", 0.4674, 0.0715, 0.8381], ["La", 0.4411, 0.6018, 0.8618], ["O", 0.6424, 0.6412, 0.7591], ["O", 0.4762, 0.4037, 0.845], ["O", 0.8067, 0.1361, 0.8961], ["O", 0.4791, 0.4785, 0.9634], ["O", 0.2002, 0.551, 0.842], ["O", 0.3165, 0.6272, 0.9637], ["La", 0.2348, 0.7943, 0.8592], ["O", 0.6701, 0.3203, 0.6358], ["O", 0.1603, 0.3248, 0.6359], ["O", 0.3398, 0.2995, 0.9131], ["La", 0.9739, 0.6616, 0.6712], ["O", 0.8322, 0.674, 0.6341], ["La", 0.5042, 0.349, 0.6728], ["La", 0.5011, 0.4426, 0.7935], ["O", 0.9324, 0.8607, 0.6876], ["O", 0.88, 0.863, 0.8061], ["La", 0.038, 0.7496, 0.9281], ["La", 0.7341, 0.4896, 0.8587], ["Zr", 0.6349, 0.0816, 0.8678], ["O", 0.9759, 0.0011, 0.6319], ["O", 0.4986, 0.01, 0.9635], ["La", 0.0788, 0.1025, 0.7978], ["O", 0.8412, 0.6715, 0.9647], ["O", 0.938, 0.689, 0.7405], ["O", 0.7586, 0.0458, 0.8355], ["O", 0.4229, 0.5325, 0.693], ["La", 0.1898, 0.7481, 0.7374], ["La", 0.7354, 0.1461, 0.6557], ["La", 0.9579, 0.0964, 0.9314], ["O", 0.3068, 0.4688, 0.7626], ["La", 0.6797, 0.7287, 0.6668], ["O", 0.7402, 0.4618, 0.7969], ["La", 0.3984, 0.1445, 0.9373], ["Zr", 0.3455, 0.9792, 0.6639], ["O", 0.5516, 0.0931, 0.6862], ["O", 0.4908, 0.8663, 0.8757], ["O", 0.4939, 0.0014, 0.6324], ["O", 0.0084, 0.504, 0.6357], ["O", 0.5684, 0.0314, 0.7869], ["O", 0.3817, 0.0075, 0.7472]]}, "definitions": "The barrier for holes is the channel's valence edge less the insulator's, and that for electrons is the insulator's conduction edge less the channel's. By our own rule, the glass's valence edge passes over one filled level for every 20 anions, which in oxides usually puts it 0.2 to 0.7 eV under the highest, and with nitrogen can put it further. Its conduction edge passes over up to as many empty levels that are spread over fewer than ten atoms.", "notes_on_the_results": {"caveats": ["Half or more of this design's stacks partly crystallised, so its mean barriers aren't those of a wholly amorphous insulator."]}, "run_times": ["r²SCAN and HSE06 on the channel's crystal (8 atoms): 8 s on 16 vCPUs (Intel Xeon).", "melt, quench and vibrations of the glass with PET-MAD, 6 runs (91 atoms): 1,679 to 1,784 s each on 4 vCPUs (AMD EPYC).", "r²SCAN relaxation of the glass in the DFT code, 6 runs (91 atoms): 136 to 759 s each on 16 vCPUs (AMD EPYC, Intel Xeon).", "levels of the glass in the DFT code, once with HSE06 and twice with dielectric-dependent PBE0, 6 runs (91 atoms): 269 to 463 s each on 16 vCPUs (AMD EPYC, Intel Xeon).", "melt and quench of the insulator on the channel with PET-MAD, 10 runs (271 atoms): 779 to 1,864 s each on 16 vCPUs (AMD EPYC, Intel Xeon).", "r²SCAN relaxation of the stack in the DFT code, 10 runs (367 atoms): 236 to 747 s each on 16 vCPUs (AMD EPYC, Intel Xeon)."]}